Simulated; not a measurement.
{"material": "A free film of non-polar orthorhombic (Pbcn) Hf0.5Zr0.5O2 with (010) faces, 4 layers of cations thick, at its crystal's own lattice, bare", "series": ["A free film of Hf0.5Zr0.5O2 with faces that come from the fluorite cube's {100}, 4 layers of cations thick, at its crystal's own lattice, bare. What changes is the phase and its face.", "A free film of non-polar orthorhombic (Pbcn) Hf0.5Zr0.5O2 with (010) faces, at its crystal's own lattice, bare. What changes is the thickness.", "A free film of a compound in the phase non-polar orthorhombic (Pbcn) with (010) faces, 4 layers of cations thick, at its crystal's own lattice, bare. What changes is the compound."], "method": "Plane-wave PAW DFT in VASP 6.6.1, with static nuclei and a 600 eV cutoff, on a neutral periodic film of Zr4Hf4O16 with 14 Å of vacuum and a dipole correction. It was cut from the crystal's r²SCAN+rVV10 structure (indexed on a cell of 4.949, 5.694 and 5.209 Å at 90.0°, 90.0° and 90.0°), with a face of 4.949 × 5.209 Å at 90.0°. Hf and Zr fill alternate planes, which cross the film. Energies are on a 2×2 k-mesh that is shifted off Γ. Levels are on a 2×2 one with Γ, which can miss a band's edge, and so are HSE06's energies, as differences from r²SCAN+rVV10's. One-shot HSE06 is HSE06's energy and levels on r²SCAN+rVV10's orbitals, without self-consistency. There is no vibrational energy, substrate or electrode. The learned potential PET-MAD, with an electrostatic term of ours, relaxed 800 arrangements of a face on 2 cuts between the layers of cations, with the inside held, and then 14 whole films. It also relaxed 2 starts made from the forms that like films take at another thickness or strain, in a smaller cell or in a like compound, or from its own with Hf and Zr exchanged. With steps from PET-MAD, r²SCAN+rVV10 relaxed 3 structures, and this is the lowest that keeps the phase. The others ended +0.10 and +0.10 eV from it. No larger cell was searched, and no other phase unless this film or a like one fell into it. Every atom was free, with no symmetry. The other functionals' values are single points on that structure and on its crystal's. By our own marks, a film keeps its phase if at most a twentieth of its middle layers' bonds break, as few are new, and as vectors they lie within 0.35 Å of the crystal's on average. A bond that moves by over 1.2 Å counts as broken.", "known_errors": ["r²SCAN+rVV10's bare surface energies, as means over Wulff shapes, against 17 measured on oxides, nearly all by calorimetry on powders: 28% off on average (our mark is 25%), and 7 are too large in size; the changes between them are 79% off (mark 50%), and 37 of 49 go the right way. This missed our marks. The measurements disagree too: monoclinic ZrO2 has 3.45 J/m² by its heat of solution (Radha et al., 2009), and 1.93 by that of adsorbing water (Drazin and Castro, 2015).", "r²SCAN+rVV10's shifts of the outer atoms, against 18 from diffraction on TiO2, Al2O3, MgO and ZnO: 64% off on average (our mark is 40%), and 12 are too large in size; 16 of 18 have the right sign. This missed our marks.", "The crystals' ionisation energies in HSE06, one-shot or self-consistent, against 9 from photoemission on oxides and GaN: 7% off on average (our mark is 10%), and 3 are too large in size; the changes between them are 71% off (mark 50%), and 24 of 27 go the right way. This missed our marks.", "A search with twice the effort, from another seed, found a lower form, by over 0.02 J/m², in 0 of 40 bare films that keep their phase. The largest gain was 0.00 J/m², or 0% of their mean surface energy.", "The records give the forms so found, but a film with no such start may have missed as much.", "In PBEsol, Quantum ESPRESSO's energies for each area differ from VASP's by 1.1% on average, in 82 of our bare films.", "On average over the 306 of our bare Hf0.5Zr0.5O2 films that had both, one-shot HSE06 differs from self-consistent HSE06 by 0.2% in the energy for each area, +0.05 eV (+0.6%) in the ionisation energy and +0.13 eV (+2.4%) in the gap."], "thickness_at_the_crystal's_density_nm": 1.14, "r²SCAN+rVV10_phase": "Of the 36 bonds that its middle has as cut, it has broken 0, and it has made 0 new. As vectors they lie 0.10 Å from the crystal's. The coordination there is 5.7. So it keeps its phase.", "energies": {"about": "The film's energy over that of its crystal, for the area of its two faces, so it's their mean.", "surface_energy_J_per_m2": {"r²SCAN+rVV10": 1.59, "r²SCAN": 1.387, "PBEsol": 1.294, "LDA": 1.503, "one-shot HSE06": 1.298, "HSE06": 1.297, "spread_as_percent_of_the_main_value": 19}, "the_compound's_usual_phase": "monoclinic (P2₁/c)", "the_film's_energy_over_that_phase's_crystal_meV_per_cation": {"r²SCAN+rVV10": 771.3, "r²SCAN": 665.5, "PBEsol": 666.6, "LDA": 798.9, "one-shot HSE06": 604.3, "HSE06": 605.8}, "its_own_crystal's_part_of_that_meV_per_cation": {"r²SCAN+rVV10": 131.9, "r²SCAN": 107.4, "PBEsol": 146.2, "LDA": 194.4, "one-shot HSE06": 82.2, "HSE06": 84.1}}, "r²SCAN+rVV10_stress": {"about": "The film's stress beyond its crystal's, as the mean of its two faces. It's positive where a face would shrink, and x is along the cell's first axis.", "surface_stress_N_per_m": {"xx": 1.17, "yy": 3.26, "xy": 4.73}}, "levels_eV": {"the_top's_vacuum_over_the_bottom's": {"r²SCAN+rVV10": 0.17, "r²SCAN": 0.17, "PBEsol": 0.15, "LDA": 0.15, "HSE06": 0.16}, "about_the_edges": "Against the vacuum beside each face. The film's own edges are its last filled and first empty levels, wherever in the film they lie. The crystal's edges are those of the bulk, placed by the mean potential at the middle layers' cations, so they leave out surface states and confinement.", "the_film's_own_edges": {"r²SCAN+rVV10": {"top": {"ionisation_energy": 7.27, "electron_affinity": 2.98}, "bottom": {"ionisation_energy": 7.1, "electron_affinity": 2.81}, "gap": 4.29}, "one-shot HSE06": {"top": {"ionisation_energy": 8.04, "electron_affinity": 2.52}, "bottom": {"ionisation_energy": 7.88, "electron_affinity": 2.36}, "gap": 5.52}, "HSE06": {"top": {"ionisation_energy": 7.99, "electron_affinity": 2.58}, "bottom": {"ionisation_energy": 7.83, "electron_affinity": 2.42}, "gap": 5.41}}, "the_crystal's_edges": {"r²SCAN+rVV10": {"top": {"ionisation_energy": 7.98, "electron_affinity": 2.78}, "bottom": {"ionisation_energy": 7.81, "electron_affinity": 2.62}, "gap": 5.19}, "one-shot HSE06": {"top": {"ionisation_energy": 8.74, "electron_affinity": 2.32}, "bottom": {"ionisation_energy": 8.57, "electron_affinity": 2.16}, "gap": 6.42}, "HSE06": {"top": {"ionisation_energy": 8.72, "electron_affinity": 2.4}, "bottom": {"ionisation_energy": 8.55, "electron_affinity": 2.24}, "gap": 6.31}}}, "r²SCAN+rVV10_structure": {"about": "Coordinations are Hoppe's effective ones, with their weighted bond lengths. An anion's charge is Bader's, with its hydrogens'. A face's anions are those down to 1.2 Å under its outer layer of cations. As cut, each layer has cations at more than one height, and the spacings are between the layers' mean heights, not between single planes.", "space_group_within_0.05_A": "P2", "its_cut_leaves_two_like_faces": true, "the_crystal": {"coordination": 5.8, "bond_A": 2.089, "bader_charge_e": 2.68, "anions": ["8 O on 3 cations at 2.10 Å, -1.34 e"]}, "layers_of_cations_from_the_top": {"coordination": [4.7, 5.7, 5.7, 4.8], "bond_A": [2.042, 2.087, 2.088, 2.044], "bader_charge_e": [2.6, 2.67, 2.67, 2.6]}, "spacings_between_them_A": [2.791, 2.824, 2.77], "their_changes_from_the_crystal's_percent": [-2.0, -0.8, -2.7], "each_face's_anions_and_any_foreign_ones_inside": {"top": ["2 O on 2 cations at 2.02 Å, -1.28 e", "2 O on 3 cations at 2.09 Å, -1.32 e"], "bottom": ["2 O on 2 cations at 2.02 Å, -1.28 e", "2 O on 3 cations at 2.08 Å, -1.32 e"]}, "cell_A": [[4.949, 0.0, 0.0], [0.0, 5.209, 0.0], [0.0, 0.0, 24.1]], "fractional_positions": {"O": "0.2470 0.5280 0.7105; 0.7515 0.9692 0.7104; 0.2684 0.0550 0.6395; 0.7297 0.4419 0.6395; 0.2677 0.5640 0.5944; 0.7303 0.9328 0.5943; 0.7728 0.4308 0.5227; 0.2253 0.0660 0.5227; 0.2285 0.5690 0.4771; 0.7696 0.9277 0.4771; 0.7276 0.4362 0.4051; 0.2701 0.0604 0.4051; 0.2679 0.5542 0.3610; 0.7300 0.9425 0.3610; 0.7517 0.4698 0.2896; 0.2465 0.0273 0.2895", "Zr": "0.9993 0.2487 0.6829; 0.4990 0.2485 0.5715; 0.9990 0.2484 0.4542; 0.9992 0.7486 0.3175", "Hf": "0.4992 0.7486 0.6652; 0.9990 0.7484 0.5449; 0.4990 0.7484 0.4279; 0.4991 0.2485 0.3347"}}, "run_times": ["a crystal's r²SCAN+rVV10 relaxation in VASP, with steps from PET-MAD, 2 runs (12 atoms): 255 to 406 s each on 16 vCPUs (AMD EPYC).", "a search of the faces with the learned potential PET-MAD, 2 runs (24 atoms): 157 to 943 s each on 16 vCPUs (Intel Xeon).", "a film's r²SCAN+rVV10 relaxation in VASP, with steps from PET-MAD, 3 runs (24 atoms): 249 to 367 s each on 16 vCPUs (AMD EPYC).", "relaxations with the learned potential PET-MAD (24 atoms): 31 s on 8 vCPUs (AMD EPYC).", "a film's single points in VASP, in r²SCAN+rVV10, r²SCAN, PBEsol and the LDA, with Bader's charges by critic2 (24 atoms): 358 s on 16 vCPUs (Intel Xeon).", "a film's one-shot HSE06 single point in VASP, after one in r²SCAN+rVV10 (24 atoms): 245 s on 16 vCPUs (Intel Xeon).", "a film's HSE06 single point in VASP, after one in r²SCAN+rVV10 (24 atoms): 2,036 s on 16 vCPUs (Intel Xeon).", "a crystal's single points in VASP, in r²SCAN+rVV10, r²SCAN, PBEsol and the LDA, with Bader's charges by critic2 (12 atoms): 136 s on 8 vCPUs (Intel Xeon).", "a crystal's one-shot HSE06 single point in VASP, after one in r²SCAN+rVV10, 3 runs (12 atoms): 123 to 210 s each on 8 vCPUs (AMD EPYC).", "a crystal's HSE06 single point in VASP, after one in r²SCAN+rVV10 (12 atoms): 802 s on 16 vCPUs (AMD EPYC).", "a crystal's single points in VASP, in r²SCAN+rVV10, r²SCAN, PBEsol and the LDA, with Bader's charges by critic2, 2 runs (12 atoms): 199 to 322 s each on 16 vCPUs (AMD EPYC, Intel Xeon).", "a crystal's HSE06 single point in VASP, after one in r²SCAN+rVV10, 2 runs (12 atoms): 631 to 929 s each on 32 vCPUs (AMD EPYC, Intel Xeon)."]}